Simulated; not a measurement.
{"material": "amorphous Ta₀.₈Ti₀.₂O₂.₄ on Si", "family": "amorphous insulators on silicon, germanium and other cubic channels", "design": {"channel": "Si", "host": "Ta", "guest": "Ti", "share": 0.2, "nitrogen": 0}, "what": "one cell of amorphous Ta₀.₈Ti₀.₂O₂.₄", "formula": "Ta24Ti6O72", "method": "Quenched from the melt with the learned potential PET-MAD, which also gave the vibrations, and relaxed with its cell in r²SCAN (our DFT code). The gap with vibrations is from one snapshot, so its difference from the gap at rest is noisy. A gap is at Γ. It passes over one filled level for every 20 anions, and up to as many empty ones that are spread over fewer than ten atoms. The optical permittivity is from r²SCAN in VASP.", "check_against_measurements": {"summary": "This method failed its check, against internal photoemission from one group on 12 channels and photoemission from seven groups on silicon. Between channels, a change in the insulator's conduction edge over the channel's valence edge was 0.68 eV off (root mean square), where 0.5 was allowed and predicting no change gives 0.70. A change of insulator was 0.69 eV off for electrons, against 0.64, and 0.87 for holes, against 0.92. Without silica, both were about twice as far off as predicting no change. Against internal photoemission, the conduction edges of insulators other than silica lay 0.5 eV too low on silicon, on average, and 0.5 eV too high on germanium. Barriers for holes were 0.7 eV too high on average, and Al₂O₃'s and HfO₂'s on silicon 0.9 to 2.3 eV too high. Nine of the alloy channels weren't compared, SiGe among them. The channel's gap, which the barrier for electrons subtracts, is unchecked, as are the density, the permittivity and the bonds.", "properties": {}}, "caveats": ["By our own rule, a cell is partly crystallised if its cations' strongest Bragg peak is over half a perfect crystal's. Glassy ones have 0.15 to 0.4 of it, and some lie between.", "The hybrid's gaps of these glasses can miss those of real films by about 2 eV either way. Silica's is 9.9 eV against a measured 8.9 (Afanas'ev and Stesmans, 2000)."], "quench_ps": 13.8, "partly_crystallised": false, "density_g_cm3": 6.136, "optical_permittivity_zz": 3.904, "gap_ev": {"r2scan": 3.875, "hse06": 5.053, "dielectric_dependent_pbe0": 5.882, "dielectric_dependent_pbe0_with_vibrations": 5.526}, "cations": {"Ta": {"anions_around": 5.542, "median_bond_angstrom": 1.937}, "Ti": {"anions_around": 5.833, "median_bond_angstrom": 1.97}}, "largest_force_left_ev_angstrom": 0.022, "structure_from_learned_potential": {"lattice_angstrom": [[11.628, 0.0, 0.0], [0.0, 11.628, 0.0], [0.0, 0.0, 11.628]], "sites_fractional": [["O", 0.9129, 0.6685, 0.2114], ["Ta", 0.3796, 0.9438, 0.7957], ["Ta", 0.9024, 0.0498, 0.7305], ["O", 0.8214, 0.7263, 0.786], ["Ta", 0.3763, 0.3811, 0.3345], ["O", 0.7697, 0.5235, 0.3993], ["O", 0.6368, 0.5393, 0.6161], ["Ta", 0.0521, 0.2802, 0.5659], ["O", 0.1388, 0.668, 0.186], ["O", 0.0326, 0.8749, 0.2103], ["Ta", 0.3432, 0.182, 0.5717], ["O", 0.3617, 0.0955, 0.8579], ["O", 0.751, 0.45, 0.1632], ["O", 0.3019, 0.9122, 0.9416], ["O", 0.1921, 0.1853, 0.6162], ["Ta", 0.1848, 0.5196, 0.2181], ["O", 0.8952, 0.9017, 0.6345], ["O", 0.6977, 0.3408, 0.5429], ["Ta", 0.4396, 0.9386, 0.4928], ["O", 0.3257, 0.8258, 0.5192], ["O", 0.0851, 0.2594, 0.4169], ["Ta", 0.9382, 0.7449, 0.6631], ["O", 0.2824, 0.5926, 0.5749], ["O", 0.9917, 0.596, 0.7411], ["O", 0.0384, 0.0146, 0.807], ["O", 0.6797, 0.2275, 0.1716], ["O", 0.9706, 0.8946, 0.0047], ["O", 0.7154, 0.139, 0.4101], ["O", 0.0938, 0.7515, 0.5957], ["O", 0.4075, 0.0417, 0.1148], ["Ta", 0.2738, 0.4756, 0.6981], ["O", 0.6068, 0.3332, 0.7453], ["Ti", 0.6642, 0.9297, 0.7139], ["O", 0.8361, 0.3763, 0.9502], ["O", 0.8148, 0.4378, 0.7227], ["O", 0.3731, 0.341, 0.6444], ["O", 0.6114, 0.3328, 0.9682], ["Ti", 0.846, 0.802, 0.9144], ["O", 0.869, 0.1783, 0.8296], ["Ta", 0.5374, 0.4017, 0.6082], ["O", 0.1418, 0.0276, 0.018], ["O", 0.6676, 0.6727, 0.2103], ["O", 0.9334, 0.394, 0.5369], ["O", 0.7181, 0.7686, 0.003], ["O", 0.7341, 0.0827, 0.6611], ["Ti", 0.3015, 0.081, 0.0047], ["Ta", 0.004, 0.0176, 0.1379], ["O", 0.579, 0.9559, 0.5691], ["O", 0.0868, 0.1245, 0.222], ["Ta", 0.0652, 0.6287, 0.8766], ["Ta", 0.2491, 0.7377, 0.6371], ["O", 0.3118, 0.531, 0.3237], ["Ta", 0.1885, 0.3569, 0.9712], ["O", 0.6386, 0.7731, 0.6885], ["O", 0.0551, 0.3085, 0.0828], ["Ta", 0.944, 0.2559, 0.9545], ["O", 0.4961, 0.9029, 0.3429], ["O", 0.2313, 0.3375, 0.2519], ["Ti", 0.0211, 0.7487, 0.1194], ["O", 0.4723, 0.7759, 0.1205], ["O", 0.9377, 0.6762, 0.9838], ["O", 0.2465, 0.4752, 0.0772], ["O", 0.2719, 0.8757, 0.239], ["O", 0.8574, 0.6431, 0.5647], ["Ti", 0.0747, 0.2859, 0.2528], ["Ta", 0.5854, 0.6858, 0.0517], ["O", 0.1445, 0.4036, 0.6389], ["O", 0.8584, 0.0223, 0.2304], ["Ta", 0.1263, 0.8986, 0.9003], ["O", 0.5436, 0.9459, 0.8088], ["Ta", 0.7901, 0.1616, 0.2681], ["Ta", 0.4123, 0.9039, 0.2021], ["O", 0.4786, 0.3449, 0.2137], ["Ta", 0.7873, 0.5802, 0.2513], ["Ta", 0.6108, 0.3734, 0.1182], ["Ta", 0.8031, 0.4882, 0.5638], ["O", 0.3731, 0.0227, 0.6468], ["O", 0.3736, 0.0737, 0.4419], ["O", 0.1426, 0.7527, 0.9807], ["O", 0.0758, 0.4864, 0.9402], ["Ta", 0.5445, 0.6595, 0.752], ["O", 0.9101, 0.1321, 0.0517], ["O", 0.2787, 0.2328, 0.0274], ["Ti", 0.6733, 0.1825, 0.5545], ["O", 0.5114, 0.704, 0.9051], ["O", 0.0476, 0.4533, 0.2651], ["O", 0.2231, 0.8744, 0.7524], ["O", 0.9563, 0.1566, 0.6127], ["Ta", 0.7107, 0.4109, 0.8432], ["O", 0.4114, 0.7652, 0.7195], ["O", 0.5216, 0.2112, 0.5715], ["O", 0.5553, 0.5289, 0.0788], ["O", 0.2805, 0.4101, 0.848], ["O", 0.3194, 0.2748, 0.4399], ["O", 0.0197, 0.7982, 0.8117], ["O", 0.6512, 0.5568, 0.8518], ["O", 0.2163, 0.6242, 0.778], ["O", 0.9041, 0.2654, 0.2794], ["O", 0.4883, 0.4235, 0.4499], ["O", 0.0831, 0.27, 0.8702], ["O", 0.7906, 0.9452, 0.8245], ["O", 0.4497, 0.5257, 0.7056]]}, "structure_after_r2scan": {"lattice_angstrom": [[11.337, 0.05, 0.19], [0.05, 11.467, 0.305], [0.19, 0.305, 12.047]], "sites_fractional": [["O", 0.9114, 0.6685, 0.2037], ["Ta", 0.3938, 0.9392, 0.7916], ["Ta", 0.8791, 0.0981, 0.7669], ["O", 0.7833, 0.7596, 0.7876], ["Ta", 0.3881, 0.384, 0.3399], ["O", 0.7753, 0.5293, 0.3985], ["O", 0.641, 0.5273, 0.5986], ["Ta", 0.0566, 0.2809, 0.5636], ["O", 0.1416, 0.6585, 0.1635], ["O", 0.0473, 0.871, 0.1927], ["Ta", 0.3458, 0.1814, 0.5726], ["O", 0.3907, 0.0886, 0.8604], ["O", 0.7554, 0.4396, 0.1722], ["O", 0.2978, 0.9088, 0.93], ["O", 0.1903, 0.1785, 0.6217], ["Ta", 0.1911, 0.511, 0.2108], ["O", 0.8425, 0.886, 0.6195], ["O", 0.7076, 0.3255, 0.5435], ["Ta", 0.4591, 0.9408, 0.4937], ["O", 0.3376, 0.8318, 0.5316], ["O", 0.0844, 0.2395, 0.4189], ["Ta", 0.9246, 0.7482, 0.6679], ["O", 0.2789, 0.6041, 0.5808], ["O", 0.9558, 0.6043, 0.7626], ["O", 0.0243, 0.0375, 0.8146], ["O", 0.6833, 0.2165, 0.1707], ["O", 0.9615, 0.9001, 0.003], ["O", 0.7189, 0.1271, 0.4099], ["O", 0.0829, 0.7667, 0.6061], ["O", 0.4021, 0.0221, 0.1144], ["Ta", 0.2706, 0.4781, 0.694], ["O", 0.6038, 0.326, 0.7456], ["Ti", 0.6959, 0.9009, 0.6993], ["O", 0.8343, 0.4071, 0.9571], ["O", 0.8209, 0.4246, 0.7104], ["O", 0.369, 0.34, 0.6427], ["O", 0.616, 0.3229, 0.9688], ["Ti", 0.8375, 0.8176, 0.9171], ["O", 0.8386, 0.2241, 0.8495], ["Ta", 0.542, 0.3916, 0.6101], ["O", 0.1428, 0.0281, 0.0071], ["O", 0.6604, 0.6627, 0.2066], ["O", 0.9472, 0.4007, 0.5204], ["O", 0.7084, 0.787, 0.0116], ["O", 0.7378, 0.0867, 0.671], ["Ti", 0.3127, 0.0681, 0.9956], ["Ta", 0.0099, 0.0204, 0.1291], ["O", 0.6013, 0.9638, 0.5628], ["O", 0.0936, 0.1215, 0.2117], ["Ta", 0.0515, 0.6323, 0.879], ["Ta", 0.2443, 0.7492, 0.6455], ["O", 0.3153, 0.5318, 0.3135], ["Ta", 0.2017, 0.3588, 0.9726], ["O", 0.6203, 0.7554, 0.6599], ["O", 0.0602, 0.3196, 0.0907], ["Ta", 0.9507, 0.2881, 0.9789], ["O", 0.506, 0.9018, 0.3462], ["O", 0.2393, 0.3324, 0.2554], ["Ti", 0.0194, 0.7491, 0.1086], ["O", 0.4551, 0.7643, 0.1288], ["O", 0.9223, 0.6812, 0.9823], ["O", 0.2593, 0.4671, 0.074], ["O", 0.2713, 0.8647, 0.271], ["O", 0.8638, 0.6398, 0.5707], ["Ti", 0.0826, 0.2764, 0.2663], ["Ta", 0.579, 0.6895, 0.0543], ["O", 0.1415, 0.4029, 0.6402], ["O", 0.8636, 0.0143, 0.2251], ["Ta", 0.1185, 0.9097, 0.8883], ["O", 0.5565, 0.923, 0.7944], ["Ta", 0.7918, 0.1515, 0.2687], ["Ta", 0.4109, 0.8918, 0.2175], ["O", 0.4892, 0.347, 0.2182], ["Ta", 0.7864, 0.5735, 0.2493], ["Ta", 0.6191, 0.3677, 0.112], ["Ta", 0.807, 0.4865, 0.5573], ["O", 0.3854, 0.0221, 0.6476], ["O", 0.389, 0.0793, 0.4466], ["O", 0.1331, 0.7554, 0.9659], ["O", 0.0747, 0.4886, 0.9455], ["Ta", 0.5415, 0.652, 0.7561], ["O", 0.9131, 0.143, 0.0481], ["O", 0.2852, 0.2239, 0.0163], ["Ti", 0.6772, 0.168, 0.5509], ["O", 0.5206, 0.6982, 0.9072], ["O", 0.0496, 0.4469, 0.265], ["O", 0.2142, 0.8875, 0.7489], ["O", 0.9471, 0.1789, 0.6329], ["Ta", 0.7205, 0.3926, 0.837], ["O", 0.3961, 0.7601, 0.7376], ["O", 0.5234, 0.2108, 0.5757], ["O", 0.5679, 0.5259, 0.0678], ["O", 0.283, 0.4165, 0.8444], ["O", 0.3144, 0.281, 0.4463], ["O", 0.9991, 0.8116, 0.8098], ["O", 0.6518, 0.5398, 0.8287], ["O", 0.1968, 0.6244, 0.7722], ["O", 0.9063, 0.2573, 0.2785], ["O", 0.4943, 0.42, 0.4498], ["O", 0.0808, 0.2773, 0.8828], ["O", 0.7941, 0.9645, 0.8345], ["O", 0.4503, 0.5228, 0.7014]]}, "run_times": ["r²SCAN and HSE06 on the channel's crystal in our DFT code (8 atoms): 26 s on 16 vCPUs (Intel Xeon).", "melt, quench and vibrations of the glass with PET-MAD, 6 runs (102 atoms): 1,696 to 1,771 s each on 4 vCPUs (AMD EPYC).", "r²SCAN relaxation of the glass in our DFT code, 6 runs (102 atoms): 335 to 1,285 s each on 16 vCPUs (AMD EPYC, Intel Xeon).", "levels of the glass in our DFT code, once with HSE06 and twice with dielectric-dependent PBE0, 6 runs (102 atoms): 290 to 463 s each on 16 vCPUs (AMD EPYC, Intel Xeon).", "melt and quench of the insulator on the channel with PET-MAD, 10 runs (206 atoms): 514 to 910 s each on 16 vCPUs (AMD EPYC, Intel Xeon).", "r²SCAN relaxation of the stack in our DFT code, 10 runs (206 atoms): 145 to 740 s each on 16 vCPUs (AMD EPYC, Intel Xeon)."]}